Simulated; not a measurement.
{"material": "amorphous Zr₀.₇La₀.₃O₁.₈₅ on monolayer MoS₂", "family": "amorphous insulators on monolayer channels", "design": {"channel": "MoS2", "host": "Zr", "guest": "La", "share": 0.3, "nitrogen": 0}, "what": "one periodic stack of amorphous Zr₀.₇La₀.₃O₁.₈₅ and monolayer MoS₂, with two interfaces", "formula": "La12Mo12Zr28H8O78S24", "method": "A stack is periodic, with one perfect trigonal prismatic sheet of 12 formula units between the two faces of a film of the insulator. The film was melted and quenched alone by the learned potential PET-MAD, with every mass set to 25 u, and four hydrogens on each face, which extra anions balance (two H₂O in an oxide). Restraints kept it within 21 Å, the anions apart, and each hydrogen on an anion near its face. That potential, with D3's dispersion, laid the sheet on the film and set the stack's height. Then r²SCAN+rVV10 relaxed its atoms for up to about eight steps at Γ, and r²SCAN at one other k-point lined up the sheet and the film's middle by the potentials at their atoms. The insulator's edges are medians over 6 cells of the glass alone, which PET-MAD quenched and r²SCAN relaxed. They are from PBE0 with 1/ε∞ of exact exchange, in one snapshot of PET-MAD's zero-point and 300 K vibrations. The sheet is cut from the 2H crystal, as r²SCAN+rVV10 relaxes that. Its edges are the free sheet's in HSE06, each moved as spin–orbit coupling moves r²SCAN's. The code is our DFT code, but for the crystal, the spin–orbit shifts and the glass's ε∞, which are VASP's.", "check_against_measurements": {"summary": "This method failed its check, against 20 barriers for holes by photoemission on MoS₂ and WS₂ of one or more layers. A change of insulator was 1.31 eV off (root mean square), where 0.5 was allowed and predicting no change gives 1.28. The values were 1.0 eV off, and the worst, one each of TiO₂ and ZnO, 2.5 eV. Three changes of channel on silica were 0.95 eV off, against 0.57. Six conduction edges by internal photoemission were from 0.4 eV too low to 1.4 eV too high. These figures are from before hydrogen was tethered to the anions in the melt. The channel's gap, which the barrier for electrons subtracts, is unchecked, as are the density, the permittivity and the bonds.", "properties": {}}, "caveats": ["The barriers rest on the dipoles of the film's faces, which the potential and the assumed amount of hydrogen set, and the standard errors leave that out. The potential feels no long-range field, and nothing keeps a film unpolarised. So a stack's barriers are for the film's middle, between faces whose own can differ by 2 eV. An insulator that is grown on a sheet may meet it quite differently, and its screening of the sheet's gap isn't included.", "A stack has a gap if r²SCAN gives it over 0.3 eV at its one k-point. The others are averaged in, and the mean is unsound if they are the majority.", "By our own rule, a cell is partly crystallised if its cations' strongest Bragg peak is over half a perfect crystal's. Glassy ones have 0.15 to 0.4 of it, and some lie between.", "The hybrid's gaps of these glasses can miss those of real films by about 2 eV either way. Silica's is 9.9 eV against a measured 8.9 (Afanas'ev and Stesmans, 2000).", "The quick quench leaves defects in some films, such as molecules of water, or silicon with under four anions."], "against_photoemission": "This very pair wasn't compared. In the check's ZrO₂ on monolayer MoS₂, the barrier for holes is 1.51 eV below one group's measured value. In the check's ZrO₂ on multilayer MoS₂, the barrier for holes is 0.23 eV above one group's measured value. Those two groups' measurements conflict by about 1.7 eV, once the calculated change with thickness is allowed for. This design may miss by another amount.", "this_stack": {"electron_barrier_ev": 1.944, "hole_barrier_ev": 1.698, "r2scan_gap_at_one_k_point_ev": 2.093}, "mean_of_all_stacks": {"electron_barrier_ev": 2.478, "hole_barrier_ev": 1.16, "percent_with_a_gap": 100.0}, "partly_crystallised": false, "strongest_bragg_peak_of_the_cations": 0.404, "closest_pair_across_without_hydrogen": {"atoms": "S–O", "angstrom": 2.76}, "hydrogens_on_no_anion": 0, "oxygens_with_two_or_more_hydrogens": 1, "quench_ps": 14.7, "structure_from_learned_potential": {"lattice_angstrom": [[11.0, 0.0, 0.0], [-5.5, 9.526, 0.0], [0.0, 0.0, 26.276]], "sites_fractional": [["Mo", 0.1751, 0.677, 0.0594], ["S", 0.8422, 0.3437, 0.0009], ["S", 0.8426, 0.344, 0.1193], ["Mo", 0.3427, 0.0111, 0.06], ["S", 0.0083, 0.677, 0.0006], ["S", 0.0094, 0.6784, 0.1186], ["Mo", 0.1761, 0.1771, 0.0602], ["S", 0.8446, 0.8454, 0.0005], ["S", 0.843, 0.8442, 0.1189], ["Mo", 0.3421, 0.5097, 0.0595], ["S", 0.01, 0.1775, 0.0009], ["S", 0.0097, 0.1778, 0.1193], ["Mo", 0.5097, 0.8447, 0.0594], ["S", 0.1748, 0.5097, 0.0004], ["S", 0.1749, 0.5104, 0.1182], ["Mo", 0.509, 0.3435, 0.0602], ["S", 0.1765, 0.0112, 0.0008], ["S", 0.1759, 0.0105, 0.1192], ["Mo", 0.6776, 0.6774, 0.0593], ["S", 0.3425, 0.3427, 0.0008], ["S", 0.3426, 0.3447, 0.1193], ["Mo", 0.8433, 0.011, 0.0598], ["S", 0.5092, 0.6774, 0.0005], ["S", 0.5116, 0.6786, 0.1175], ["Mo", 0.6759, 0.1779, 0.06], ["S", 0.3425, 0.8448, 0.0005], ["S", 0.3425, 0.8435, 0.1187], ["Mo", 0.8422, 0.5101, 0.0601], ["S", 0.5093, 0.1776, 0.0009], ["S", 0.5088, 0.1773, 0.1193], ["Mo", 0.0097, 0.8444, 0.0598], ["S", 0.6756, 0.5089, 0.0008], ["S", 0.6758, 0.5112, 0.1192], ["Mo", 0.008, 0.3431, 0.0598], ["S", 0.6769, 0.0119, 0.0007], ["S", 0.6756, 0.0105, 0.1188], ["O", 0.2034, 0.463, 0.4506], ["La", 0.2365, 0.3565, 0.77], ["O", 0.9861, 0.232, 0.8025], ["O", 0.556, 0.7449, 0.3651], ["La", 0.328, 0.8125, 0.6189], ["Zr", 0.7288, 0.5532, 0.282], ["Zr", 0.869, 0.3001, 0.7621], ["La", 0.5564, 0.7324, 0.5354], ["O", 0.1167, 0.1904, 0.3596], ["O", 0.9223, 0.5821, 0.3213], ["O", 0.6281, 0.453, 0.3561], ["O", 0.8351, 0.057, 0.3317], ["O", 0.3536, 0.1606, 0.8166], ["Zr", 0.5248, 0.6274, 0.6794], ["O", 0.4884, 0.6003, 0.449], ["Zr", 0.6398, 0.627, 0.3893], ["O", 0.4413, 0.2091, 0.5636], ["O", 0.0945, 0.7603, 0.7532], ["Zr", 0.0092, 0.8251, 0.2961], ["Zr", 0.619, 0.1829, 0.5451], ["O", 0.3486, 0.3008, 0.2797], ["O", 0.5389, 0.0507, 0.6077], ["O", 0.2272, 0.0426, 0.7075], ["O", 0.1014, 0.7195, 0.4625], ["Zr", 0.9731, 0.6225, 0.3968], ["Zr", 0.3611, 0.4922, 0.2729], ["O", 0.5657, 0.474, 0.8259], ["O", 0.9225, 0.8807, 0.6637], ["O", 0.3478, 0.8564, 0.7951], ["O", 0.0926, 0.4826, 0.7679], ["O", 0.071, 0.8412, 0.3733], ["O", 0.1674, 0.297, 0.6937], ["O", 0.4235, 0.6527, 0.6153], ["Zr", 0.792, 0.8865, 0.7332], ["Zr", 0.547, 0.9726, 0.7634], ["O", 0.6671, 0.7382, 0.891], ["O", 0.979, 0.1429, 0.6148], ["Zr", 0.6194, 0.4604, 0.5718], ["O", 0.2337, 0.0026, 0.4841], ["Zr", 0.9189, 0.0974, 0.5375], ["Zr", 0.2615, 0.9812, 0.7748], ["La", 0.6998, 0.1886, 0.2959], ["O", 0.2443, 0.1811, 0.6226], ["O", 0.6763, 0.1922, 0.799], ["O", 0.5155, 0.0667, 0.4843], ["O", 0.7318, 0.6718, 0.5716], ["La", 0.4528, 0.2131, 0.6631], ["O", 0.6658, 0.375, 0.5103], ["O", 0.3847, 0.2891, 0.4298], ["Zr", 0.3353, 0.6149, 0.3888], ["O", 0.1452, 0.6251, 0.6697], ["O", 0.9875, 0.044, 0.7448], ["O", 0.3079, 0.6344, 0.3107], ["O", 0.4707, 0.3468, 0.7333], ["O", 0.9206, 0.0697, 0.4612], ["O", 0.6606, 0.8378, 0.6716], ["O", 0.697, 0.1795, 0.3815], ["O", 0.0187, 0.536, 0.2248], ["O", 0.507, 0.4583, 0.6381], ["O", 0.0984, 0.9277, 0.834], ["O", 0.7286, 0.952, 0.5597], ["O", 0.1841, 0.8079, 0.2855], ["O", 0.1673, 0.9018, 0.5969], ["La", 0.2371, 0.3914, 0.6098], ["O", 0.7145, 0.38, 0.244], ["O", 0.7517, 0.065, 0.7315], ["O", 0.7069, 0.356, 0.6104], ["O", 0.858, 0.778, 0.7967], ["O", 0.5768, 0.5982, 0.2681], ["O", 0.9537, 0.6117, 0.5716], ["O", 0.9897, 0.9423, 0.543], ["O", 0.4715, 0.1, 0.7402], ["O", 0.8938, 0.6281, 0.665], ["Zr", 0.5483, 0.2973, 0.7908], ["O", 0.3853, 0.0988, 0.3504], ["O", 0.8765, 0.7038, 0.2411], ["Zr", 0.6563, 0.6786, 0.8223], ["Zr", 0.3192, 0.2502, 0.3513], ["Zr", 0.0843, 0.5252, 0.2949], ["O", 0.3727, 0.4645, 0.3577], ["Zr", 0.2281, 0.6725, 0.7402], ["La", 0.7478, 0.0774, 0.6421], ["Zr", 0.3195, 0.879, 0.4715], ["O", 0.0405, 0.0094, 0.2723], ["O", 0.3539, 0.7765, 0.5263], ["Zr", 0.8819, 0.6467, 0.7402], ["La", 0.6079, 0.286, 0.4253], ["O", 0.361, 0.8237, 0.4024], ["Zr", 0.3299, 0.3941, 0.4759], ["O", 0.6915, 0.6577, 0.7281], ["O", 0.0668, 0.4472, 0.5873], ["O", 0.8749, 0.4326, 0.4332], ["O", 0.3692, 0.5786, 0.7309], ["O", 0.792, 0.7414, 0.3319], ["Zr", 0.0113, 0.169, 0.2888], ["Zr", 0.3464, 0.9055, 0.3318], ["O", 0.8135, 0.6807, 0.4319], ["La", 0.6664, 0.8479, 0.2895], ["Zr", 0.0828, 0.0836, 0.6754], ["La", 0.0045, 0.9158, 0.4461], ["La", 0.9212, 0.2355, 0.4023], ["La", 0.0147, 0.502, 0.5081], ["O", 0.5181, 0.9539, 0.2942], ["O", 0.4192, 0.8476, 0.7029], ["Zr", 0.9434, 0.4843, 0.6354], ["O", 0.8008, 0.4541, 0.7663], ["O", 0.6248, 0.8288, 0.7861], ["O", 0.1441, 0.3782, 0.2654], ["O", 0.9394, 0.328, 0.3192], ["O", 0.1744, 0.2371, 0.5262], ["Zr", 0.2271, 0.0828, 0.554], ["Zr", 0.9412, 0.7803, 0.5989], ["O", 0.8287, 0.1028, 0.2379], ["O", 0.8283, 0.2287, 0.5333], ["O", 0.1234, 0.5739, 0.3757], ["O", 0.4462, 0.4746, 0.5397], ["O", 0.8732, 0.3188, 0.6854], ["O", 0.3774, 0.6075, 0.2112], ["H", 0.7977, 0.4131, 0.2226], ["H", 0.0044, 0.6116, 0.2139], ["H", 0.8378, 0.115, 0.2014], ["H", 0.2968, 0.6079, 0.1972], ["H", 0.9958, 0.869, 0.8231], ["H", 0.1087, 0.9914, 0.8608], ["H", 0.6466, 0.7339, 0.9267], ["H", 0.9632, 0.1385, 0.7903]]}, "structure_after_r2scan": {"lattice_angstrom": [[11.0, 0.0, 0.0], [-5.5, 9.526, 0.0], [0.0, 0.0, 26.276]], "sites_fractional": [["Mo", 0.1875, 0.6838, 0.062], ["S", 0.854, 0.3507, 0.0026], ["S", 0.8542, 0.3504, 0.1215], ["Mo", 0.3542, 0.0173, 0.0623], ["S", 0.0209, 0.6843, 0.0026], ["S", 0.0213, 0.6852, 0.121], ["Mo", 0.1882, 0.1844, 0.0626], ["S", 0.8556, 0.8519, 0.0023], ["S", 0.8543, 0.851, 0.1217], ["Mo", 0.3543, 0.5171, 0.0623], ["S", 0.0216, 0.184, 0.0028], ["S", 0.0208, 0.184, 0.1216], ["Mo", 0.5208, 0.8506, 0.0619], ["S", 0.1876, 0.5171, 0.0025], ["S", 0.1866, 0.5163, 0.1211], ["Mo", 0.521, 0.3509, 0.0625], ["S", 0.1884, 0.0183, 0.0028], ["S", 0.1877, 0.0172, 0.1219], ["Mo", 0.6891, 0.6846, 0.0615], ["S", 0.3545, 0.3505, 0.003], ["S", 0.3547, 0.3518, 0.1222], ["Mo", 0.8543, 0.0172, 0.0619], ["S", 0.5204, 0.6836, 0.003], ["S", 0.5237, 0.6846, 0.1207], ["Mo", 0.6873, 0.1842, 0.062], ["S", 0.3541, 0.8509, 0.0027], ["S", 0.3542, 0.8499, 0.1217], ["Mo", 0.8544, 0.5174, 0.0621], ["S", 0.5205, 0.1843, 0.0029], ["S", 0.521, 0.184, 0.1218], ["Mo", 0.0213, 0.8515, 0.062], ["S", 0.6876, 0.5165, 0.0026], ["S", 0.6882, 0.5184, 0.1216], ["Mo", 0.0206, 0.3506, 0.0619], ["S", 0.6876, 0.0176, 0.0025], ["S", 0.6868, 0.0169, 0.1212], ["O", 0.1942, 0.4549, 0.4477], ["La", 0.2529, 0.3468, 0.7716], ["O", 0.9967, 0.2343, 0.7994], ["O", 0.5556, 0.7464, 0.3628], ["La", 0.3193, 0.8061, 0.6201], ["Zr", 0.7249, 0.5496, 0.2791], ["Zr", 0.8695, 0.2988, 0.7629], ["La", 0.5473, 0.7277, 0.5358], ["O", 0.1277, 0.2037, 0.3574], ["O", 0.9175, 0.5775, 0.32], ["O", 0.6148, 0.4397, 0.3503], ["O", 0.8426, 0.0607, 0.3313], ["O", 0.3372, 0.1664, 0.8103], ["Zr", 0.5215, 0.6221, 0.6797], ["O", 0.4764, 0.5997, 0.4471], ["Zr", 0.6245, 0.6162, 0.3853], ["O", 0.4375, 0.2051, 0.5621], ["O", 0.0912, 0.7606, 0.7535], ["Zr", 0.007, 0.8237, 0.2961], ["Zr", 0.6138, 0.1765, 0.5443], ["O", 0.34, 0.3029, 0.2763], ["O", 0.5344, 0.0465, 0.6077], ["O", 0.2253, 0.0346, 0.7038], ["O", 0.0931, 0.7146, 0.4619], ["Zr", 0.9664, 0.617, 0.3954], ["Zr", 0.3622, 0.5002, 0.2712], ["O", 0.5373, 0.4652, 0.8219], ["O", 0.9145, 0.8803, 0.6631], ["O", 0.3458, 0.8568, 0.7958], ["O", 0.0749, 0.4859, 0.7695], ["O", 0.0559, 0.8342, 0.3736], ["O", 0.1686, 0.2912, 0.6946], ["O", 0.4166, 0.6473, 0.6158], ["Zr", 0.7899, 0.8839, 0.7341], ["Zr", 0.5451, 0.9712, 0.7643], ["O", 0.6568, 0.7254, 0.8914], ["O", 0.9757, 0.1414, 0.6147], ["Zr", 0.6159, 0.4576, 0.5707], ["O", 0.2257, 0.9979, 0.4831], ["Zr", 0.9144, 0.0944, 0.5371], ["Zr", 0.2559, 0.9769, 0.7724], ["La", 0.7045, 0.191, 0.2942], ["O", 0.2406, 0.178, 0.6215], ["O", 0.6719, 0.1852, 0.7992], ["O", 0.5095, 0.0642, 0.4831], ["O", 0.7264, 0.6695, 0.5717], ["La", 0.4516, 0.2083, 0.6606], ["O", 0.6672, 0.3706, 0.5104], ["O", 0.3896, 0.2972, 0.428], ["Zr", 0.3302, 0.6143, 0.3885], ["O", 0.1395, 0.6199, 0.6713], ["O", 0.9892, 0.0349, 0.7456], ["O", 0.3051, 0.6365, 0.3103], ["O", 0.4711, 0.3469, 0.7304], ["O", 0.917, 0.0625, 0.461], ["O", 0.6532, 0.8326, 0.6733], ["O", 0.6959, 0.1781, 0.3793], ["O", 0.0211, 0.5457, 0.2239], ["O", 0.5056, 0.4554, 0.6368], ["O", 0.0982, 0.9272, 0.8342], ["O", 0.7238, 0.949, 0.5595], ["O", 0.1847, 0.8109, 0.2863], ["O", 0.1614, 0.8985, 0.5963], ["La", 0.2303, 0.3875, 0.6103], ["O", 0.7151, 0.3792, 0.2402], ["O", 0.7521, 0.0599, 0.7325], ["O", 0.7019, 0.3505, 0.6107], ["O", 0.8503, 0.7709, 0.798], ["O", 0.5765, 0.5979, 0.2631], ["O", 0.9426, 0.6064, 0.5728], ["O", 0.9844, 0.9393, 0.5437], ["O", 0.4687, 0.1014, 0.741], ["O", 0.8902, 0.627, 0.6667], ["Zr", 0.5437, 0.2936, 0.7883], ["O", 0.386, 0.0989, 0.3477], ["O", 0.8785, 0.7022, 0.2398], ["Zr", 0.6459, 0.6716, 0.8213], ["Zr", 0.3299, 0.2575, 0.3482], ["Zr", 0.0832, 0.5269, 0.2941], ["O", 0.3839, 0.4743, 0.3544], ["Zr", 0.2231, 0.6666, 0.7417], ["La", 0.7428, 0.0712, 0.6425], ["Zr", 0.3126, 0.8751, 0.4712], ["O", 0.0331, 0.0052, 0.2725], ["O", 0.3481, 0.7753, 0.5264], ["Zr", 0.8777, 0.6421, 0.7422], ["La", 0.6085, 0.2851, 0.4245], ["O", 0.3577, 0.822, 0.4019], ["Zr", 0.3236, 0.391, 0.4748], ["O", 0.688, 0.6548, 0.7288], ["O", 0.0601, 0.4455, 0.5882], ["O", 0.8715, 0.4271, 0.4316], ["O", 0.3666, 0.5751, 0.7323], ["O", 0.7837, 0.7314, 0.3299], ["Zr", 0.0206, 0.1769, 0.2883], ["Zr", 0.3524, 0.9064, 0.3303], ["O", 0.7966, 0.6616, 0.4292], ["La", 0.6763, 0.8532, 0.2881], ["Zr", 0.0813, 0.081, 0.6751], ["La", 0.9897, 0.8985, 0.4485], ["La", 0.922, 0.2312, 0.4017], ["La", 0.9979, 0.4948, 0.5087], ["O", 0.5223, 0.9552, 0.2918], ["O", 0.4135, 0.8493, 0.7034], ["Zr", 0.9355, 0.4804, 0.6363], ["O", 0.7873, 0.4476, 0.7679], ["O", 0.6188, 0.8251, 0.787], ["O", 0.1461, 0.3862, 0.2615], ["O", 0.9442, 0.3273, 0.3179], ["O", 0.1702, 0.2344, 0.5258], ["Zr", 0.2216, 0.0798, 0.553], ["Zr", 0.9345, 0.7776, 0.5998], ["O", 0.8342, 0.1059, 0.2374], ["O", 0.8251, 0.2255, 0.5316], ["O", 0.1198, 0.574, 0.3742], ["O", 0.4446, 0.4721, 0.538], ["O", 0.8678, 0.3149, 0.6866], ["O", 0.3815, 0.6281, 0.2118], ["H", 0.8025, 0.4143, 0.2209], ["H", 0.9952, 0.6169, 0.2178], ["H", 0.8432, 0.1199, 0.2011], ["H", 0.3011, 0.6378, 0.2042], ["H", 0.9961, 0.8683, 0.8242], ["H", 0.1117, 0.0059, 0.8545], ["H", 0.6245, 0.708, 0.926], ["H", 0.9726, 0.1401, 0.7876]]}, "definitions": "The barrier for holes is the channel's valence edge less the insulator's, and that for electrons is the insulator's conduction edge less the channel's. By our own rule, the glass's valence edge passes over one filled level for every 20 anions, which in oxides usually puts it 0.2 to 0.7 eV under the highest, and with nitrogen can put it further. Its conduction edge passes over up to as many empty levels that are spread over fewer than ten atoms.", "run_times": ["r²SCAN and HSE06 on the channel in our DFT code, 2 runs (3 to 12 atoms): 8 to 30 s each on 16 vCPUs (AMD EPYC, Intel Xeon).", "melt, quench and vibrations of the glass with PET-MAD, 6 runs (97 atoms): 1,274 to 2,112 s each on 4 vCPUs (AMD EPYC, Intel Xeon).", "r²SCAN relaxation of the glass in our DFT code, 6 runs (97 atoms): 145 to 419 s each on 16 vCPUs (AMD EPYC).", "levels of the glass in our DFT code, once with HSE06 and twice with dielectric-dependent PBE0, 6 runs (97 atoms): 240 to 477 s each on 16 vCPUs (AMD EPYC, Intel Xeon).", "melt and quench of the film with PET-MAD, 16 runs (126 atoms): 1,556 to 3,026 s each on 4 vCPUs (AMD EPYC).", "relaxation of the sheet on the film with PET-MAD and D3, 16 runs (162 atoms): 496 to 998 s each on 4 vCPUs (AMD EPYC).", "r²SCAN+rVV10 relaxation of the stack in our DFT code, 16 runs (162 atoms): 68 to 155 s each on 16 vCPUs (AMD EPYC, Intel Xeon)."]}